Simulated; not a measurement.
{"material": "amorphous Fe₅₆P₁₈Si₁₆Ta₁₀", "nominal_atomic_percent": {"Fe": 56.0, "P": 18.0, "Si": 16.0, "Ta": 10.0}, "how_its_cells_were_made": "The learned potential PET-OMat-S 1.0 cooled 4 melts of about 100 atoms (starting temperature 1900 to 2100 K) at 21 to 23 K/ps, with its pressure corrected to DFT's, to 45% of their starting temperature, and then to 300 K in a few ps. VASP, in r²SCAN at one k-point, with collinear spin from a ferromagnetic start, then relaxed each glass's atoms and volume at 0 K. So fast a quench leaves more disorder than a real glass has, and the composition may really crystallise or unmix.", "cell": "Number 1 of 4. One cell's values scatter about the glass's.", "atoms_in_the_cell": {"Fe": 56, "P": 18, "Si": 16, "Ta": 10}, "structure": {"method": "A learned potential's quench, relaxed in r²SCAN by VASP.", "cubic_cell_side_angstrom": 10.715, "positions_angstrom": {"Fe": [[6.47, 1.11, 9.1], [8.98, 9.27, 6.6], [3.78, 5.02, 3.66], [9.35, 7.98, 0.39], [5.14, 9.3, 1.7], [6.72, 2.27, 5.21], [4.13, 1.26, 8.79], [3.62, 1.79, 6.34], [7.66, 2.66, 7.58], [1.78, 7.71, 6.12], [7.83, 9.75, 2.49], [5.68, 6.62, 5.32], [4.87, 10.5, 4.81], [10.6, 5.86, 9.99], [3.5, 3.76, 8.46], [2.47, 2.84, 10.55], [8.69, 0.29, 8.54], [7.32, 6.11, 3.39], [10.5, 3.53, 3.56], [0.07, 1.54, 10.14], [8.21, 7.91, 4.68], [7.95, 3.72, 3.41], [9.7, 7.71, 2.79], [8.82, 1.49, 3.6], [7.0, 1.08, 1.12], [9.31, 0.86, 6.07], [4.97, 7.37, 0.08], [5.55, 3.06, 2.79], [0.89, 3.82, 8.55], [4.16, 0.96, 1.96], [5.05, 9.22, 9.09], [2.53, 9.58, 7.92], [6.16, 8.84, 6.28], [7.92, 5.01, 5.68], [4.2, 4.22, 6.03], [9.98, 6.78, 6.23], [0.74, 10.18, 5.86], [2.59, 8.22, 1.06], [0.14, 4.45, 5.93], [6.16, 4.97, 7.42], [4.13, 5.0, 1.14], [2.45, 0.58, 4.29], [2.1, 3.25, 4.36], [0.44, 9.69, 1.32], [9.11, 7.69, 8.68], [1.36, 4.48, 1.85], [6.57, 6.88, 8.98], [6.52, 5.36, 0.82], [7.5, 10.33, 4.78], [9.46, 2.74, 1.31], [9.91, 10.06, 3.75], [0.96, 1.97, 6.38], [0.3, 10.65, 8.19], [0.81, 8.3, 9.75], [7.11, 4.04, 9.51], [7.27, 7.58, 1.53]], "P": [[4.26, 1.9, 4.16], [7.33, 3.36, 1.27], [5.39, 2.71, 7.56], [8.35, 6.09, 10.19], [0.07, 8.25, 4.72], [5.99, 4.45, 4.52], [0.33, 1.34, 4.38], [2.68, 6.37, 2.12], [7.25, 9.01, 8.22], [2.93, 9.63, 5.7], [9.99, 9.97, 10.12], [3.09, 8.26, 9.66], [3.34, 6.29, 5.48], [5.08, 0.23, 10.7], [0.31, 3.74, 0.02], [9.42, 5.64, 4.2], [0.27, 8.5, 7.56], [2.11, 3.79, 6.61]], "Si": [[7.68, 6.98, 6.84], [1.92, 1.6, 8.46], [2.54, 10.06, 2.34], [4.62, 10.41, 7.16], [0.98, 6.09, 7.78], [6.15, 8.57, 3.79], [9.09, 3.05, 5.57], [9.37, 0.47, 1.47], [7.06, 0.42, 6.83], [5.24, 6.68, 2.4], [9.98, 2.27, 7.94], [4.96, 5.23, 9.64], [6.3, 0.83, 3.24], [0.61, 7.11, 1.21], [8.4, 2.08, 10.03], [3.29, 3.11, 2.13]], "Ta": [[2.42, 5.85, 10.09], [7.37, 9.56, 10.55], [9.13, 4.92, 7.97], [3.96, 6.79, 7.83], [5.09, 2.83, 0.09], [1.14, 6.04, 4.09], [9.36, 5.34, 1.67], [2.43, 10.64, 10.47], [3.59, 8.13, 3.82], [1.11, 1.58, 1.98]]}}, "density": {"method": "The volume that VASP's r²SCAN gave after the learned potential's quench.", "known_error": "Against 31 measured amorphous metals it was 3% high on average, and its root-mean-square error in a change was 9%.", "g_per_cm3": 8.02}}